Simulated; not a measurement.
{"title": "Selective deposition: binding and first reactions of EtOH [ethanol] on bare Mo(110)", "notation": "A star marks what is bound to the surface.", "series": [{"series": "Selective deposition: EtOH [ethanol] on each surface", "what_changes": "the surface"}, {"series": "Selective deposition: each inhibitor on bare Mo(110)", "what_changes": "the inhibitor"}], "method": {"slab": "The slab was cut from the bulk crystal, with 4 atomic layers. The lowest 2 are held at the bulk's places. For this record DFT relaxed all but the 32 held atoms of the slab's 64 (Mo₆₄), in a periodic cell of 10.89 by 10.89 Å at 109° (1.12 nm²) that is 25 Å high.", "dft": "Plane-wave PAW DFT, with a cutoff of 540 eV (around which the plane waves fade out), a 3×3 mesh of k-points centred on Γ, Gaussian smearing of 0.2 eV and a dipole correction. Each gas is one molecule in a box, at the same cutoff. Structures were converged on r²SCAN+rVV10's own forces, to 0.03 eV/Å unless a doubt says otherwise, by our optimiser, in which a learned potential only chooses the next point. Each energy is then a single point with a search for lower electronic states, magnetic ones included. The values in optB88-vdW, rev-vdW-DF2 and RPBE are such single points on r²SCAN+rVV10's structures, and not those methods' own minima or saddles. RPBE has no dispersion term, so can put a state that dispersion binds, as it does a large adsorbed molecule, far too high.", "search_for_poses": "Poses of the whole molecule were proposed by the learned potential PET-MAD-S 1.6.0 and another learned potential, from 240 starts and by brief heating. DFT relaxed 7 of the lowest. The bound state is the lowest that stayed whole, of those and of the reactions' own starts, and a lower one may exist.", "search_for_reactions": "The sorts of reaction were chosen by rule, from the molecule's groups and the face's sites. Each was searched with the potential PET-MAD (PET-MAD-S 1.6, learned from r²SCAN without spin), with D3(BJ) added, from many docked starts at a few sites of each kind and from the lowest poses, by climbing from half-made bonds and by driving them. DFT followed the likeliest paths of the likeliest sorts, going by their tops and by how firmly their products are held. A product is its own path's, and a lower one may lie at another site. A saddle has a negative curvature in DFT, and was followed down on both sides. No barrier was searched for between the gas, the bound state and a path's own start. A lower path, or another reaction altogether, may exist.", "warnings": "The optimiser's points go through the program's interface for dynamics, which can warn of a trajectory's energy whenever the search jumps to an unrelated structure. A real change of electronic state at a given structure shows against its single point, and is then listed as a doubt.", "states": "All of these are r²SCAN+rVV10's, unless a key names another method. An atom's number is its place in the cell, and a bonded neighbour is any atom within about 1.3 times the sum of the covalent radii, which at a saddle can be a mere contact. Energies count from the surface before the step, with any arriving gas far away. An imaginary wavenumber is from DFT's curvature along a direction that the optimiser's model gave, so its size is a lower limit. Where a molecule has no bound empty level, its LUMO is a state of its box. A d band's centre is taken from 10 eV below the Fermi level to 5 eV above. The dipole is the whole cell's, and is positive where its positive end is on top. Lists of vibrations hold the other atoms still, and so can give a smaller imaginary one. Positions are those of the molecule and the atoms that hold it, with the vacuum along +z."}, "known_errors": ["This method's transition states missed our check against measurements: r²SCAN+rVV10 put 18 of 19, mostly of small molecules on silicon and metals, lower against the gas than experiments do, and was off by 0.38 eV on average (76% of their mean size, or 3.7 decades in a rate at 250 °C), and rev-vdW-DF2 by 0.30 eV (59%). A second check judged r²SCAN+rVV10's mean errors by pass marks that we fixed beforehand. Its measurements are mostly of small molecules, and its desorptions mostly of weakly bound ones, near 200 K. The 55 free-energy barriers to desorption from metals were 22% off, mostly too high, which passes, but is no better than guessing one value for all (rev-vdW-DF2 was 30% off, mostly too low, and misses). Without Au and Ag r²SCAN+rVV10's error is 32%, which would miss. The 31 on bare oxides and graphite were 18% off, which passes (rev-vdW-DF2 was 29% off, and misses). The 20 prefactors of desorption were 1.5 decades off, mostly too high, which only just passes, but is no better than guessing one value for all. The 16 free-energy barriers to a first reaction on metals were 26% off, mostly too low, which misses (rev-vdW-DF2 was 26% off, mostly too low, and misses). The 14 free-energy barriers to a layer's decomposition on metals were 51% off, mostly too high, which misses, and is no better than guessing one value for all (rev-vdW-DF2 was 50% off, and misses). The worst was four times too high, in a perfect layer that left its fragments no free site, and 3 more layers gave no value. The 10 chances that a precursor reacts at a collision were 4.2 decades off, too high in 8, which misses, and is no better than guessing one value for all (rev-vdW-DF2 was 4.0 decades off, too high in 8, and misses). About half of those references are our estimates from the dose that saturates a face, whereas the calculation is for its best site. The 12 chances that H₂ or CH₄ reacts at a collision with a metal were 1.6 decades off, too high in 12, which passes (rev-vdW-DF2 was 1.0 decades off, too high in 10, and passes). The 43 full layers' densities were 27% off, which misses. On metals the outcome was right for 42 of 43 molecules that react on heating, and 18 of 27 that leave whole, which misses. Another 5 of its slowest cases hadn't ended. No rate was checked for a precursor of Mo, Ru or Hf, on a native oxide, or for any precursor on a layer.", "In r²SCAN+rVV10, 39 bound states moved by 0.02 eV on average (1% of the binding), and by 0.2 eV at most. The tops of 34 fastest reactions moved by 0.11 eV (11% of the barrier): four were lower by 0.1 to 0.5 eV, and three were higher, the worst by 0.8 and 1.2 eV. Once a slower reaction's top fell by 0.5 eV, which made it the fastest. Both searches share their potentials and their rules for sites, so they can miss the same path.", "Outside the rates, energies are electronic ones, extrapolated to no smearing, with no zero-point, thermal or entropy terms and no spin–orbit coupling. They hold for this slab and coverage, and the slab's size wasn't varied for this case.", "The face is one ideal slab, without steps, defects or impurities other than any that its description names, and it carries one such molecule in each cell.", "These are calculated steps on ideal slabs, and no forecast of whether or where a film grows, even where the methods agree. A rule that we built on such steps called 22 of 50 published cases of selective deposition rightly (44%), where always saying “no selectivity” gets 25."], "binding": {"value": {"quantity": "adsorption energy, which is negative where it binds. With its sign turned it's the barrier to desorption, if none lies in the way of adsorption", "eV": {"r²SCAN+rVV10": -1.08, "optB88-vdW": -0.96, "rev-vdW-DF2": -0.93, "RPBE": -0.14}, "agreement": "The slab's 3 methods with dispersion agree on the sign, and span 0.15 eV, or 14% of r²SCAN+rVV10's value. RPBE, without dispersion, has the same sign as r²SCAN+rVV10."}, "relaxed_poses_above_the_lowest_in_r²SCAN+rVV10_eV": "0.00, 0.00, 0.00, 0.03, 0.04, 0.08, 0.58. These are the relaxations' own energies, before any search for a lower magnetic state.", "held_by": "2 bonds between its O and the face's Mo", "shortest_distances_Å": {"its O to the face's Mo": 2.36}, "its_most_stretched_bond": "C–O, by 3%", "states": {"the surface alone": {"bonded_neighbours_Å": {"Mo49": "10 Mo at 2.65 to 3.15", "Mo50": "10 Mo at 2.65 to 3.15"}, "bader_charges_e": {"Mo49": -0.07, "Mo50": -0.07}, "work_function_eV": 4.74, "d_band_centres_from_the_fermi_level_eV": {"Mo49": -0.34, "Mo50": -0.34}, "dipole_e_Å": 0.08}, "the free molecule": {"bonded_neighbours_Å": {"O67": "H73 0.96, C66 1.43"}, "bader_charges_e": {"O67": -1.11}, "homo_lumo_gap_eV": {"r²SCAN+rVV10": 6.35}}, "the bound molecule": {"bonded_neighbours_Å": {"Mo49": "O67 2.39, 10 Mo at 2.67 to 3.17", "Mo50": "O67 2.36, 10 Mo at 2.67 to 3.18", "O67": "H73 0.97, C66 1.47, Mo50 2.36, Mo49 2.39"}, "bader_charges_e": {"Mo49": 0.09, "Mo50": 0.09, "O67": -1.19, "sum over the atoms from the gas": -0.04}, "work_function_eV": 3.8, "dipole_e_Å": 0.65}}, "vibrations": {"method": "r²SCAN+rVV10, harmonic, with imaginary wavenumbers written as negative", "moving_atoms": "C2H6O", "zero_point_energy_less_the_reactants_eV": 0.03, "wavenumbers_per_cm": [3549, 3102, 3099, 3074, 3017, 3010, 1492, 1475, 1474, 1401, 1365, 1315, 1240, 1120, 1050, 995, 825, 798, 528, 445, 301, 215, 188, 136, 84, 50, 46]}, "positions_Å": "Mo49 3.67 5.14 12.64; Mo50 2.69 7.70 12.64; C65 3.41 7.94 16.48; C66 3.97 6.77 15.73; O67 3.11 6.43 14.58; H68 2.42 7.71 16.89; H69 3.32 8.81 15.82; H70 4.07 8.19 17.31; H71 4.94 6.98 15.28; H72 4.06 5.86 16.33; H73 2.21 6.21 14.89"}, "reactions": [{"sort": "scission of its O–H bond", "equation": "EtOH → OEt* + H*, by O–H scission", "reacting_bonds": {"where_the_path's_search_began": "with the molecule's H brought to a Mo atom bonded to ten Mo, and its O to a Mo atom bonded to ten Mo", "bonds_to_break": ["O67–H73"], "pairs_that_the_search_drew_together": ["H73–Mo54", "O67–Mo49"]}, "outcome": "One saddle was found on the path.", "values": [{"quantity": "barrier, from the bound molecule to the highest saddle", "eV": {"r²SCAN+rVV10": 0.26, "optB88-vdW": 0.26, "rev-vdW-DF2": 0.23, "RPBE": 0.29}, "agreement": "The slab's 3 methods with dispersion span 0.03 eV, or 12% of r²SCAN+rVV10's value."}, {"quantity": "energy of the highest saddle, from the reactants apart", "eV": {"r²SCAN+rVV10": -0.83, "optB88-vdW": -0.69, "rev-vdW-DF2": -0.69, "RPBE": 0.16}, "agreement": "The slab's 3 methods with dispersion agree on the sign, and span 0.14 eV, or 17% of r²SCAN+rVV10's value. RPBE, without dispersion, has the opposite sign to r²SCAN+rVV10."}, {"quantity": "reaction energy with all the products on the surface, from the reactants apart", "eV": {"r²SCAN+rVV10": -2.75, "optB88-vdW": -2.53, "rev-vdW-DF2": -2.48, "RPBE": -1.47}, "agreement": "The slab's 3 methods with dispersion agree on the sign, and span 0.27 eV, or 10% of r²SCAN+rVV10's value. RPBE, without dispersion, has the same sign as r²SCAN+rVV10."}], "states": [{"state": "the path's start", "is": "a minimum", "energy_eV": -1.09, "lengths_Å": {"O67–H73": 0.97, "H73–Mo54": 2.94, "O67–Mo49": 2.36}, "bonded_neighbours_Å": {"Mo49": "O67 2.36, 10 Mo at 2.67 to 3.18", "Mo54": "10 Mo at 2.58 to 3.18", "O67": "H73 0.97, C66 1.47, Mo49 2.36, Mo53 2.39", "H73": "O67 0.97"}, "bader_charges_e": {"Mo49": 0.09, "Mo54": -0.13, "O67": -1.19, "H73": 0.59, "sum over the atoms from the gas": -0.04}, "work_function_eV": 3.8, "dipole_e_Å": 0.65, "other_bonds_since_the_reactants": "Mo53–O67 formed"}, {"state": "the saddle", "is": "a saddle", "energy_eV": -0.83, "lengths_Å": {"O67–H73": 1.18, "H73–Mo54": 2.26, "O67–Mo49": 2.29}, "imaginary_wavenumber_per_cm": 1156, "bonded_neighbours_Å": {"Mo49": "H73 2.16, O67 2.29, 10 Mo at 2.66 to 3.21", "Mo54": "10 Mo at 2.60 to 3.21", "O67": "H73 1.18, C66 1.46, Mo53 2.24, Mo49 2.29", "H73": "O67 1.18, Mo49 2.16"}, "bader_charges_e": {"Mo49": 0.13, "Mo54": -0.03, "O67": -1.16, "H73": 0.21, "sum over the atoms from the gas": -0.39}, "work_function_eV": 4.09, "dipole_e_Å": 0.47, "other_bonds_since_the_reactants": "Mo53–O67 formed"}, {"state": "the path's end", "is": "a minimum", "energy_eV": -2.75, "lengths_Å": {"O67–H73": 2.79, "H73–Mo54": 2.04, "O67–Mo49": 2.13}, "bonded_neighbours_Å": {"Mo49": "H73 2.04, O67 2.13, 10 Mo at 2.65 to 3.17", "Mo54": "H73 2.04, 10 Mo at 2.65 to 3.17", "O67": "C66 1.46, Mo49 2.13, Mo52 2.19, Mo53 2.22", "H73": "Mo50 1.90, Mo54 2.04, Mo49 2.04"}, "bader_charges_e": {"Mo49": 0.35, "Mo54": 0.08, "O67": -1.2, "H73": -0.49, "sum over the atoms from the gas": -1.13}, "work_function_eV": 4.12, "dipole_e_Å": 0.45, "other_bonds_since_the_reactants": "Mo49–H73, Mo50–H73, Mo52–O67 and Mo53–O67 formed"}], "vibrations_at_its_top": {"method": "r²SCAN+rVV10, harmonic, with imaginary wavenumbers written as negative", "moving_atoms": "C2H6O", "zero_point_energy_less_the_reactants_eV": -0.16, "wavenumbers_per_cm": [3108, 3096, 3066, 3017, 3014, 1490, 1474, 1471, 1399, 1375, 1331, 1274, 1142, 1106, 1000, 857, 804, 784, 466, 331, 255, 200, 162, 98, 47, 30, -1156]}, "positions_Å": {"the saddle": "Mo49 3.60 5.15 12.60; Mo53 6.38 5.09 12.66; Mo54 5.45 7.77 12.56; C65 6.23 5.39 16.45; C66 4.96 5.04 15.73; O67 5.01 5.55 14.36; H68 6.39 6.47 16.48; H69 7.09 4.93 15.95; H70 6.19 5.01 17.48; H71 4.80 3.96 15.65; H72 4.08 5.49 16.19; H73 4.38 6.51 14.09", "the path's end": "Mo49 3.57 5.17 12.64; Mo50 2.71 7.71 12.60; Mo52 4.57 2.57 12.63; Mo53 6.41 5.08 12.64; Mo54 5.47 7.70 12.59; C65 5.57 5.35 16.08; C66 4.87 4.16 15.48; O67 4.90 4.23 14.02; H68 5.06 6.28 15.82; H69 6.60 5.40 15.74; H70 5.57 5.25 17.17; H71 5.37 3.22 15.74; H72 3.82 4.10 15.77; H73 3.99 6.85 13.72"}}, {"sort": "scission of one of its C–H bonds", "equation": "EtOH → C₂H₅O* + H*, by C–H scission", "reacting_bonds": {"where_the_path's_search_began": "at a C bonded to one C, two H and one O, over one Mo atom", "bonds_to_break": ["C66–H71"], "pairs_that_the_search_drew_together": ["H71–Mo52", "C66–Mo52"]}, "outcome": "One saddle was found on the path.", "values": [{"quantity": "barrier, from the bound molecule to the highest saddle", "eV": {"r²SCAN+rVV10": 0.7, "optB88-vdW": 0.74, "rev-vdW-DF2": 0.66, "RPBE": 0.79}, "agreement": "The slab's 3 methods with dispersion span 0.08 eV, or 11% of r²SCAN+rVV10's value."}, {"quantity": "energy of the highest saddle, from the reactants apart", "eV": {"r²SCAN+rVV10": -0.39, "optB88-vdW": -0.22, "rev-vdW-DF2": -0.27, "RPBE": 0.65}, "agreement": "The slab's 3 methods with dispersion agree on the sign, and span 0.17 eV, or 44% of r²SCAN+rVV10's value. RPBE, without dispersion, has the opposite sign to r²SCAN+rVV10."}, {"quantity": "reaction energy with all the products on the surface, from the reactants apart", "eV": {"r²SCAN+rVV10": -1.66, "optB88-vdW": -1.38, "rev-vdW-DF2": -1.42, "RPBE": -0.38}, "agreement": "The slab's 3 methods with dispersion agree on the sign, and span 0.28 eV, or 17% of r²SCAN+rVV10's value. RPBE, without dispersion, has the same sign as r²SCAN+rVV10."}], "notes": ["In the potential, 1 of the 41 paths that were found reached the product with no saddle."], "states": [{"state": "the saddle", "is": "a saddle", "energy_eV": -0.39, "lengths_Å": {"C66–H71": 1.49, "H71–Mo52": 1.82, "C66–Mo52": 2.41}, "imaginary_wavenumber_per_cm": 1074, "bonded_neighbours_Å": {"Mo52": "H71 1.82, C66 2.41, 10 Mo at 2.70 to 3.18", "C66": "H72 1.09, O67 1.45, C65 1.50, Mo52 2.41", "H71": "Mo52 1.82"}, "bader_charges_e": {"Mo52": 0.2, "C66": 0.23, "H71": -0.19, "sum over the atoms from the gas": -0.4}, "work_function_eV": 4.05, "dipole_e_Å": 0.49, "other_bonds_since_the_reactants": "Mo51–O67 formed"}, {"state": "the path's end", "is": "a minimum", "energy_eV": -1.66, "lengths_Å": {"C66–H71": 2.83, "H71–Mo52": 2.06, "C66–Mo52": 2.25}, "bonded_neighbours_Å": {"Mo52": "H71 2.06, C66 2.25, 10 Mo at 2.65 to 3.23", "C66": "H72 1.14, O67 1.50, C65 1.52, Mo52 2.25, Mo56 2.46", "H71": "Mo64 1.93, Mo63 2.02, Mo52 2.06"}, "bader_charges_e": {"Mo52": 0.36, "C66": 0.01, "H71": -0.51, "sum over the atoms from the gas": -1.01}, "work_function_eV": 4.15, "dipole_e_Å": 0.43, "other_bonds_since_the_reactants": "Mo51–O67, Mo56–C66, Mo56–H72, Mo63–H71 and Mo64–H71 formed"}]}], "rates": {"about": "Rates are by transition-state theory, from each named method's energies on r²SCAN+rVV10's structures, with a value for each temperature. The spread is the range of the methods' logarithms. rev-vdW-DF2 and optB88-vdW are close kin, so their agreement shows little. Gases are ideal, with their translation, rigid rotation, symmetry number and spin. Calculated vibrations are r²SCAN+rVV10's harmonic ones, of the whole molecule and of the surface's light atoms that it engages. A small imaginary one counts as real, and any under 50 cm⁻¹ is raised to that. Estimated vibrations come from a rule of ours, which turns a gas's rigid motions into soft vibrations and is fitted to calculated ones, so their prefactors are only typical ones. On 919 calculated states, most of them outside that fit, it misses the free energy's thermal part by 12% on average (about 13-fold in a rate at 280 °C), and by far more with bulky ligands, so it's shifted to match a like calculated state where there is one. Every site is taken to cover 0.2 nm², to match the calculated one, to ignore its neighbours and to trap each molecule that strikes it while it's empty. Desorption follows from that by detailed balance. “At once” marks a constant over kT/h, about 10¹³ s⁻¹, where this theory fails and no spread is given. A reaction's rate is how fast an unreacted site is converted for good, if that were its only reaction. A product can fall back until its by-product leaves, or until a further step uses it up, which is assumed to take a second. Only the time that a site spends unreacted is counted, so a rate can exceed that step's. An H atom that splits off an arriving molecule on a metal is assumed not to return. The rate includes the wait for a molecule, so it can't exceed the collisions, and methods that all reach that limit may still differ on the barrier. Tunnelling, other conformers and a weakly bound molecule's free gliding are left out, so the spread isn't the whole error. These are single steps on an ideal face, and not rates of growth.", "celsius": [150, 250, 350, 450], "gas_pressure_Pa": 10, "log10_collisions_with_a_site_per_second": [4.6, 4.5, 4.5, 4.5], "the_whole_molecule": {"vibrations": "calculated", "entropy_of_adsorption_J_per_mol_K_at_250_C_and_1_bar": -160, "desorption": {"log10_prefactor_per_second_at_250_C": 16.7, "arrhenius_activation_energy_eV_at_250_C": {"r²SCAN+rVV10": 0.99, "rev-vdW-DF2": 0.83, "optB88-vdW": 0.86}, "log10_rate_constant_per_second": {"r²SCAN+rVV10": [4.9, 7.1, 8.7, 9.7], "rev-vdW-DF2": [6.8, 8.7, 10.0, 10.8], "optB88-vdW": [6.4, 8.4, 9.7, 10.6], "spread": [1.9, 1.6, 1.3, 1.1]}}, "log10_share_of_sites_taken_if_it_did_not_react": {"r²SCAN+rVV10": [-0.5, -2.6, -4.2, -5.3], "rev-vdW-DF2": [-2.2, -4.2, -5.5, -6.4], "optB88-vdW": [-1.8, -3.8, -5.2, -6.2], "spread": [1.7, 1.6, 1.3, 1.1]}}, "reactions": [{"equation": "EtOH → OEt* + H*, by O–H scission", "vibrations": "calculated", "over_its_transition_state_from_the_bound_molecule": {"log10_prefactor_per_second_at_250_C": 13.0, "arrhenius_activation_energy_eV_at_250_C": {"r²SCAN+rVV10": 0.1, "rev-vdW-DF2": 0.08, "optB88-vdW": 0.11}, "log10_rate_constant_per_second": {"r²SCAN+rVV10": [11.8, 12.0, 12.2, 12.3], "rev-vdW-DF2": [12.1, 12.3, 12.4, 12.5], "optB88-vdW": [11.7, 12.0, 12.1, 12.3], "spread": [0.4, 0.3, 0.3, 0.2]}}, "log10_reverse_rate_constant_per_second": {"r²SCAN+rVV10": [-9.1, -4.7, -1.8, 0.4], "rev-vdW-DF2": [-7.5, -3.4, -0.7, 1.3], "optB88-vdW": [-8.0, -3.9, -1.0, 1.0], "spread": [1.6, 1.3, 1.1, 0.9]}, "log10_chance_that_a_colliding_molecule_reacts_before_it_leaves": {"r²SCAN+rVV10": [0.0, 0.0, 0.0, 0.0], "rev-vdW-DF2": [0.0, 0.0, 0.0, 0.0], "optB88-vdW": [0.0, 0.0, 0.0, 0.0], "spread": [0.0, 0.0, 0.0, 0.0]}, "log10_rate_per_site_per_second_if_it_were_the_only_reaction": {"r²SCAN+rVV10": [4.6, 4.5, 4.5, 4.5], "rev-vdW-DF2": [4.6, 4.5, 4.5, 4.5], "optB88-vdW": [4.6, 4.5, 4.5, 4.5], "spread": [0.0, 0.0, 0.0, 0.0]}}, {"equation": "EtOH → C₂H₅O* + H*, by C–H scission", "note": "By r²SCAN+rVV10 at 250 °C its H could return within a second, so its rate holds only if that H is carried off.", "vibrations": "calculated and estimated", "over_its_transition_state_from_the_bound_molecule": {"log10_prefactor_per_second_at_250_C": 13.0, "log10_rate_constant_per_second": {"r²SCAN+rVV10": [6.6, 7.8, 8.6, 9.3], "rev-vdW-DF2": [7.0, 8.2, 8.9, 9.5], "optB88-vdW": [6.1, 7.4, 8.3, 9.0], "spread": [0.9, 0.8, 0.6, 0.5]}}, "log10_rate_per_site_per_second_if_it_were_the_only_reaction": {"r²SCAN+rVV10": [4.6, 4.4, 4.2, 3.9], "rev-vdW-DF2": [4.4, 3.9, 3.4, 3.1], "optB88-vdW": [4.1, 3.5, 3.1, 2.8], "spread": [0.5, 0.9, 1.1, 1.1]}}]}, "run_times": ["placing of the adsorbate's starts, by geometry alone: 3 s on 4 vCPUs (AMD EPYC).", "relaxations with a learned potential, and not DFT, 2 runs (73 atoms): 1 to 21 s each on one shared H100.", "anneals by molecular dynamics, and relaxations with a learned potential, and not DFT, 3 runs (73 atoms): 32 to 77 s each on one shared H100.", "search for poses with the learned potential PET-MAD-S 1.6.0 and D3 (73 atoms): 816 s on 16 vCPUs (AMD EPYC).", "r²SCAN+rVV10 relaxation, with the learned potential PET-MAD choosing the steps, 10 runs (64 to 73 atoms): 103 to 329 s each on 16 vCPUs (AMD EPYC).", "r²SCAN+rVV10 single point, with a search for lower electronic states, 10 runs (64 to 73 atoms): 523 to 720 s each on 16 vCPUs (AMD EPYC).", "r²SCAN+rVV10 relaxation of a molecule in the DFT code, with the learned potential PET-MAD choosing the steps (9 atoms): 25 s on 8 vCPUs (AMD EPYC).", "r²SCAN+rVV10 single point of a molecule in the DFT code, with a search for lower electronic states (9 atoms): 20 s on 8 vCPUs (AMD EPYC).", "search for the step's paths with the learned potential PET-MAD and D3(BJ), 2 runs (73 atoms): 1,649 to 2,132 s each on 16 vCPUs (AMD EPYC).", "r²SCAN+rVV10 search for saddles and their ends in the DFT code, with the learned potential PET-MAD choosing the steps, 2 runs (73 atoms): 2,780 to 2,870 s each on 16 vCPUs (AMD EPYC).", "rev-vdW-DF2 single point of a molecule in the DFT code, with a search for lower electronic states (9 atoms): 15 s on 8 vCPUs (AMD EPYC).", "optB88-vdW single point of a molecule in the DFT code, with a search for lower electronic states (9 atoms): 16 s on 8 vCPUs (AMD EPYC).", "RPBE single point of a molecule in the DFT code, with a search for lower electronic states (9 atoms): 8 s on 8 vCPUs (AMD EPYC).", "rev-vdW-DF2 single point, with a search for lower electronic states, 2 runs (64 to 73 atoms): 249 to 862 s each on 16 vCPUs (AMD EPYC, Intel Xeon).", "optB88-vdW single point, with a search for lower electronic states, 2 runs (64 to 73 atoms): 262 to 317 s each on 16 vCPUs (AMD EPYC).", "RPBE single point, with a search for lower electronic states, 2 runs (64 to 73 atoms): 259 to 319 s each on 16 vCPUs (AMD EPYC).", "rev-vdW-DF2 single points on 3 structures in the DFT code, with a search for lower electronic states, 2 runs (73 atoms): 812 to 870 s each on 16 vCPUs (AMD EPYC).", "optB88-vdW single points on 3 structures in the DFT code, with a search for lower electronic states, 2 runs (73 atoms): 829 to 1,282 s each on 16 vCPUs (AMD EPYC).", "RPBE single points on 3 structures in the DFT code, with a search for lower electronic states, 2 runs (73 atoms): 778 to 1,336 s each on 16 vCPUs (AMD EPYC).", "r²SCAN+rVV10 force constants by finite differences in the DFT code, 3 runs (73 atoms): 2,029 to 2,413 s each on 16 vCPUs (AMD EPYC).", "r²SCAN+rVV10 force constants by finite differences in the DFT code (9 atoms): 192 s on 8 vCPUs (AMD EPYC)."]}